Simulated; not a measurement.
{"formula": "Zr2N2Se", "space_group": "P6_3/mmc", "property": "point defect", "of": {"defect": "interstitial H"}, "method": {"name": "HSE06 supercell at one k-point, with the atoms held where r²SCAN left them after a search in PBEsol, and corrected for its size", "program": "VASP 6.6.1, with our DFT code for the band gap and the permittivities, and pydefect 0.10.1 for the correction", "known_error": "Hydrogen's levels were 0.09 eV from measured ones on average in eight semiconductors."}, "notes": ["Charges from +1 to −1 were calculated, in a supercell of 70 atoms whose images lie 9.7 Å apart. There, at one mean-value k-point, away from Γ, VASP relaxed eleven defect structures with PBEsol, and then, with r²SCAN, the best at each charge that the defect held. A relaxation stops, often at its first step in the second functional, once it is predicted to gain under 4 meV more in the first or 8 meV in the second, and that gain is counted. One that runs out of steps may have up to 50 meV left. The size correction (after Kumagai and Oba) uses a static permittivity of 21 to 28 by axis.", "Only its likeliest places were calculated, so a lower one may have been missed. Only the nearest neighbours are listed, so longer bonds may be left out."], "caution": "Some of these results are doubtful; see the notes after them.", "structure": {"cell": {"a": 3.653, "c": 13.259}, "sites": [["Zr", "4f", "1/3", "2/3", 0.0982], ["N", "4f", "1/3", "2/3", 0.5658], ["Se", "2b", 0, 0, 0.25]], "relaxed_in": "r²SCAN", "starting_structure": "a calculated one from the Materials Project"}, "values": {"host_band_gap_eV": 1.16, "stable_charges": [1, -1], "further_charges_may_be_stable": true, "transition_levels": [{"charges": "+1/-1", "above_valence_band_eV": 1.12, "below_conduction_band_eV": 0.04}]}, "ground_state": {"method": "r²SCAN", "program": "our DFT code", "energy_above_hull_meV_per_atom": 0, "magnetic_order": "none"}, "notes_on_the_results": {"notes": ["VASP then ran HSE06 on two of the defect's structures and on the perfect cell, with the atoms held. Those are the states that were stable in r²SCAN or might become so, and the hybrid hasn't tested any other charge. The valence-band top is the perfect cell's highest level, moved by r²SCAN's step from its k-point to the true top, and the gap of 1.2 eV is HSE06's by our DFT code.", "As the Fermi level rises through the gap, the defect's charge goes from +1 to −1. (+1/−1) lies 1.12 eV above the valence-band top and 0.04 eV below the conduction-band bottom. It takes more than one electron at once, but there the charge 0 lies 0.03 eV higher by a hydrogen-like estimate, so near that a negative U isn't shown.", "Counting from the valence-band top, the study from r²SCAN's energies, in the same gap, has (+1/−1) at 1.07 eV.", "At a charge of +1, it has 1 N at 1.04 Å. At a charge of −1, it has 3 Zr at 2.06 Å and 3 N at 2.26 Å.", "The level (+1/−1) lies so near the conduction-band bottom that the charge −1 may not be stable.", "The remaining notes are on the crystal's structure and ground state.", "Learned potentials relaxed some other structures of this formula and put them higher, and DFT didn't calculate them, so one may still be lower.", "At its size, the gap in r²SCAN is typically 20 to 40% too narrow, by our tests, and can be under half the real one."]}, "run_times": {"this_property": ["Our DFT code, r²SCAN single point (10 atoms, 98 k-points): 6 s on 4 vCPUs (Intel Xeon Platinum 8488C).", "Our DFT code, HSE06 single point with band energies (10 atoms, 128 k-points, bands at 1 k-point): 42 s on 16 vCPUs (Intel Xeon).", "Our DFT code, r²SCAN single point with band energies (10 atoms, 192 k-points, bands at 4 k-points): 6 s on 4 vCPUs (Intel Xeon).", "Our DFT code, r²SCAN DFPT Γ-point phonons, permittivity and Born charges with their ground state (10 atoms, 128 k-points, further k-points of its own for the field's response): 19 s on 16 vCPUs (AMD EPYC).", "pydefect, finite-size charge corrections, 13 runs: 2 to 3 s each on 4 vCPUs (AMD EPYC), summing to 29 s.", "Its runs, timed or not, include those on the perfect crystal, and the semilocal search for the defect's structures."]}}